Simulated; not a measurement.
{"property": "charge levels of a point defect", "host": "β-Ga₂O₃", "formula": "Ga2O3", "space_group": "C2/m", "defect": "an interstitial Ga", "symbol": "Ga_i", "method": "The defects' values and the gaps are calculated by DFT, and not measured. The main ones are the hybrid HSE06's, with PBE0's and r²SCAN's beside them where those were obtained. The program is the DFT code, a plane-wave PAW code, at 420 eV, with one mean-value k-point in each supercell. In every functional the cell is held at r²SCAN's lattice, and the host's sites and the distances between them are r²SCAN's. At each charge r²SCAN relaxed many starts in the small cell (sites, bonds made or broken, spins and random moves), and the best of those in the main cell. HSE06 then relaxed the best few at the charges that might be stable, with further starts where a carrier might settle on one atom. PBE0, whose gap is wider, relaxed HSE06's lowest states again. Charged cells have Kumagai and Oba's correction (Phys. Rev. B 89, 195205), by our own code, with the static permittivity. Band edges are the perfect crystal's in the same functional, a hybrid's from a coarse mesh plus r²SCAN's change to a fine one, and they aren't shifted to the measured gap. As a check of the size, r²SCAN's lowest structures were relaxed again in the large cell. There is no spin–orbit coupling, dispersion term or vibrational energy. Each run's spin is collinear and fixed. Open shells with no net spin were tried only on dangling bonds in a covalent crystal, or where some moments had turned over by themselves. Holes on separate anions were mostly tried only with parallel spins, so their net spin is undecided.", "known_error": "Against 60 measured levels of pairs, most of them in Si and none a deep one in an oxide, this method's HSE06 missed by 0.09 eV on average and by at most 0.42, so close levels or spins may be in the wrong order, and 14 of the 60 came out metastable or at or beyond a band's edge. Against 18 measured binding energies HSE06 missed by 0.21 eV on average and by at most 0.74, nearly always binding too strongly. Other functionals' values weren't checked against measurements. Levels in wide-gap oxides and nitrides are probably less sure, since they move with the share of exact exchange. The large cell moved about 95% of r²SCAN's levels and bindings by 0.09 eV or less, though it tends to move a layered host's further. Searching 61 defects again, with three times the random moves, found a lower state in HSE06 for 5 of them, by 0.2 to 0.5 eV, and at 7 of 183 stable charges.", "definitions": "Each charge has the lowest sites, shape and spin that were found for it, so a level may join states on unlike sites. Levels are thermodynamic. Stable charges, structures and unlabelled values are HSE06's. A level at or just beyond an edge is of a localised state, and may lie inside the real gap, above all where HSE06's is too narrow. Another functional's values are for the same charges, from its own valence band, and may lie outside its own gap. They're left out where no such state was obtained in it, or its lowest isn't counted. A state isn't counted if a carrier has over 30% of its weight spread on the far half of the atoms, so shallow, hydrogen-like levels are missing, and such a donor or acceptor shows as charged across the gap. Nor is one in which the host breaks down at an extreme charge, by joining its anions with more holes than the parts bring or by further atoms leaving their sites, though most that have a milder charge's shape do count, as do most pairs with v_O at +2. Such states weren't searched in full. A state's energy is its cell's less the perfect cell's, with its electrons exchanged at the valence band's top and no reservoir for its atoms. Its nearest atoms are in Å from its middle. An atom's moment is the spin in its share of the cell, which can be a neighbour's dangling bond's. A small v is a vacancy.", "band_gap_eV": {"HSE06": 4.18, "PBE0": 4.9, "r2SCAN": 3.03}, "stable_charges_in_HSE06": [3, 1], "charge_transition_levels": [{"transition": "(+3/+1)", "above_valence_band_eV": {"HSE06": 3.57, "PBE0": 3.96, "r2SCAN": 2.64, "r2SCAN_in_the_large_cell": 2.65}, "below_conduction_band_in_HSE06_eV": 0.62}], "levels_of_metastable_charges_between": [{"transition": "(+3/+2)", "above_valence_band_eV": {"HSE06": 3.62, "PBE0": 4.02, "r2SCAN": 2.65, "r2SCAN_in_the_large_cell": 2.66}, "below_conduction_band_in_HSE06_eV": 0.56}, {"transition": "(+2/+1)", "above_valence_band_eV": {"HSE06": 3.51, "PBE0": 3.9, "r2SCAN": 2.63, "r2SCAN_in_the_large_cell": 2.64}, "below_conduction_band_in_HSE06_eV": 0.67}], "states": [{"method": "HSE06", "charge": 3, "stable_for_fermi_levels_eV": [0.0, 3.57], "net_spin_μB": 0, "structure": "One Ga lies between the sites, with 4 O at 1.77 to 1.97 Å. One Ga lies between the sites, with 4 O at 1.81 to 1.88 Å and 1 Ga at 2.57 Å. A 6-fold site of Ga is empty, 1.26 Å from the Ga and 1.62 Å from the Ga. Those two atoms are 2.88 Å apart.", "energy_eV": {"HSE06": -3789.638}, "of_which_Kumagai_Oba_correction_eV": 1.659, "nearest_atoms": ["Ga -1.04 0.00 0.91", "Ga 1.13 0.00 -0.99", "O -2.18 0.00 -0.44", "O 0.22 -1.55 -1.21", "O 0.21 1.55 -1.21", "O -0.30 -1.55 1.54", "O -0.31 1.56 1.53", "O 1.99 0.01 0.66", "O 2.66 0.01 -2.09", "O -2.36 0.00 2.37", "Ga 3.63 0.02 -0.40", "Ga -1.61 -1.63 2.97", "Ga -1.62 1.66 2.96"], "next_state_found": {"method": "HSE06", "higher_by_eV": {"HSE06": 0.03}, "net_spin_μB": 0, "structure": "One Ga lies between the sites, with 4 O at 1.75 to 1.89 Å and 1 Ga at 2.60 Å. One Ga lies between the sites, with 6 O at 1.82 to 2.29 Å and 1 Ga at 2.54 Å. A 4-fold site of Ga is empty, 1.64 Å from the Ga and 1.40 Å from the Ga. Those two atoms are 2.87 Å apart."}}, {"method": "HSE06", "charge": 2, "stable_for_fermi_levels_eV": null, "net_spin_μB": 1, "structure": "One Ga lies between the sites, with 4 O at 1.82 to 2.13 Å and 1 Ga at 2.49 Å. One Ga lies between the sites, with 4 O at 1.86 to 2.00 Å and 1 Ga at 2.49 Å. A 6-fold site of Ga is empty, 1.07 Å from the Ga and 1.42 Å from the Ga. Those two atoms are 2.49 Å apart. Its largest moments, in μB, are 0.28 on Ga and 0.18 on Ga.", "energy_eV": {"HSE06": -3786.018}, "of_which_Kumagai_Oba_correction_eV": 0.826}, {"method": "HSE06", "charge": 1, "stable_for_fermi_levels_eV": [3.57, 4.18], "net_spin_μB": 0, "structure": "One Ga lies between the sites, with 4 O at 1.96 to 2.05 Å and 1 Ga at 2.26 Å. Of the host's other atoms, these have drawn apart: Ga–O from 1.94 to 2.98 Å, Ga–O from 2.01 to 2.89 Å and Ga–O from 1.94 to 2.98 Å.", "energy_eV": {"HSE06": -3782.506}, "of_which_Kumagai_Oba_correction_eV": 0.276, "nearest_atoms": ["Ga 0.00 0.00 0.00", "O -0.44 -1.84 -0.50", "O -0.44 1.84 -0.50", "O 1.17 0.01 1.61", "O 1.64 0.01 -1.23", "Ga -1.71 0.00 1.47", "Ga 2.62 0.01 0.41"], "next_state_found": {"method": "HSE06", "higher_by_eV": {"HSE06": 0.36}, "net_spin_μB": 0, "structure": "One Ga lies between the sites, with 3 O at 1.84 to 1.99 Å and 2 Ga at 2.28 to 2.54 Å. Of the host's other atoms, these have drawn apart: Ga–O from 1.83 to 2.72 Å."}}, {"method": "HSE06", "charge": 0, "stable_for_fermi_levels_eV": null, "net_spin_μB": 1, "structure": "One Ga lies between the sites, with 3 O at 1.91 to 2.15 Å and 3 Ga at 2.41 to 2.45 Å. Its largest moments, in μB, are 0.25 on Ga, 0.21 on Ga and 0.14 on O.", "energy_eV": {"HSE06": -3777.399}, "of_which_Kumagai_Oba_correction_eV": 0}, {"method": "HSE06", "charge": -1, "stable_for_fermi_levels_eV": null, "net_spin_μB": 0, "structure": "One Ga lies between the sites, with 3 O at 1.90 to 2.28 Å and 3 Ga at 2.26 to 2.47 Å. Of the host's other atoms, these have drawn apart: Ga–O from 1.83 to 2.54 Å.", "energy_eV": {"HSE06": -3773.258}, "of_which_Kumagai_Oba_correction_eV": 0.017}], "search": {"charges_tried": [-1, 0, 1, 2, 3], "r2SCAN_relaxations_in_the_small_cell": 402, "r2SCAN_relaxations_in_the_main_cell": 38, "HSE06_relaxations": 18}, "host_crystal": {"lattice": "relaxed in r²SCAN", "primitive_cell_Å": ["0.0000 3.0389 0.0000", "-1.3883 0.0000 5.6397", "6.1273 -1.5195 0.0024"], "atoms_Å": ["Ga 0.7000 0.0000 1.6630", "Ga 4.0390 1.5195 3.9792", "Ga 3.9246 0.0000 1.0480", "Ga 0.8144 1.5195 4.5941", "O 1.1667 0.0000 3.4363", "O 3.5723 1.5195 2.2059", "O 2.0360 0.0000 0.3591", "O 2.7030 1.5195 5.2830", "O 5.0319 0.0000 4.2674", "O -0.2929 1.5195 1.3748"], "static_permittivity_in_r2SCAN_xx_yy_zz": [10.2, 10.4, 12.2], "supercells": {"small": {"atoms": 80, "nearest_image_Å": 9.5}, "main": {"atoms": 170, "nearest_image_Å": 12.6, "matrix": [[-2, -2, -1], [-4, 1, 0], [1, -1, -2]], "k_point": [0.23, -0.188, -0.083]}, "large": {"atoms": 340, "nearest_image_Å": 16.3}}}, "notes_on_the_results": {"notes_with_values_in_HSE06_unless_they_name_another_method": ["In HSE06 the host traps a hole by itself, 0.24 eV from the band's edge, so a further one that a defect holds no more than 0.05 eV deeper isn't counted."]}, "run_times": ["search of many r²SCAN relaxations, four at a time, in the small cell, 5 runs (81 atoms): 894 to 1,865 s each on 16 vCPUs (AMD EPYC).", "r²SCAN relaxation, in the main cell, 39 runs: 52 to 352 s each on 8 vCPUs (AMD EPYC).", "HSE06 band edges, in the primitive cell (10 atoms): 16 s on 32 vCPUs (AMD EPYC).", "r²SCAN band edges, in the primitive cell, 2 runs (10 atoms): 4 to 44 s each on 32 vCPUs (AMD EPYC).", "HSE06 relaxation, in the main cell, 19 runs: 6 to 29 s each on one H100.", "r²SCAN relaxation, in the large cell: 58 s on 32 vCPUs (AMD EPYC).", "r²SCAN relaxation, in the large cell, 4 runs: 7 to 9 s each on one H100.", "PBE0 relaxation, in the main cell, 5 runs: 6 to 9 s each on one H100.", "PBE0 band edges, in the primitive cell (10 atoms): 13 s on 32 vCPUs (AMD EPYC)."]}